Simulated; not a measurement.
{"formula": "Ga2AsP", "space_group": "R3m", "property": "point defect", "of": {"defect": "P on Ga's site", "site": ["Ga", "3a", 0, 0, 0]}, "method": {"name": "DD-RSH-CAM supercell at one k-point, with the atoms held where r²SCAN left them after a search in PBEsol, and corrected for its size", "program": "VASP 6.6.1, with our DFT code for the band gap and the permittivities, and pydefect 0.10.1 for the correction", "known_error": "This sort of defect wasn't checked systematically, but donors' levels deeper than 0.1 eV were 0.4 eV from measured ones on average, and anion vacancies' 0.2 eV."}, "notes": ["Only the nearest neighbours are listed, so longer bonds may be left out.", "The remaining notes are on the crystal's structure and ground state.", "The gap in r²SCAN is typically 20 to 30% too narrow, by our tests."], "caution": "Some of these results are doubtful; see the notes after them.", "structure": {"cell": {"a": 3.93, "c": 19.261}, "sites": [["Ga", "3a", 0, 0, 0], ["Ga", "3a", 0, 0, 0.4952], ["As", "3a", 0, 0, 0.6224], ["P", "3a", 0, 0, 0.1226]], "relaxed_in": "r²SCAN", "starting_structure": "a calculated one from the Materials Project"}, "values": {"host_band_gap_eV": 1.92, "stable_charges": [2, 1, 0, -1], "transition_levels": [{"charges": "+2/+1", "above_valence_band_eV": 1.03, "below_conduction_band_eV": 0.89}, {"charges": "+1/0", "above_valence_band_eV": 1.08, "below_conduction_band_eV": 0.84}, {"charges": "0/-1", "above_valence_band_eV": 1.88, "below_conduction_band_eV": 0.04}]}, "ground_state": {"method": "r²SCAN", "program": "our DFT code", "energy_above_hull_meV_per_atom": 10, "magnetic_order": "none"}, "notes_on_the_results": {"notes": ["Charges from +2 to −4 were calculated, in a supercell of 48 atoms whose images lie 10.4 Å apart. There, at one mean-value k-point, away from Γ, VASP relaxed 26 defect structures with PBEsol, and then, with r²SCAN, the best at each charge that the defect held. A relaxation stops, often at its first step in the second functional, once it is predicted to gain under 4 meV more in the first or 8 meV in the second, and that gain is counted. One that runs out of steps may have up to 50 meV left. The size correction (after Kumagai and Oba) uses a static permittivity of 12.3 to 12.4 by axis. Of two sites it is on the one that is lowest at a charge of +2, by 0.53 eV in PBEsol. Its other charges were started only there, and on another site its levels may differ.", "VASP then ran DD-RSH-CAM on six of the defect's structures and on the perfect cell, with the atoms held. Those are the states that were stable in r²SCAN or might become so, and the hybrid hasn't tested any other charge. The valence-band top is the perfect cell's highest level, moved by r²SCAN's step from its k-point to the true top, and the gap of 1.9 eV is DD-RSH-CAM's by our DFT code. DD-RSH-CAM's share of exact exchange falls from 100% at short range to 10% at long range, which is the inverse of the crystal's electronic permittivity, and is half way between at 0.4 Å.", "As the Fermi level rises through the gap, the defect's charge goes from +2 to +1, then 0, then −1. (+2/+1) lies 1.03 eV above the valence-band top and 0.89 eV below the conduction-band bottom. (+1/0) lies 1.08 eV above the valence-band top and 0.84 eV below the conduction-band bottom. (0/−1) lies 1.88 eV above the valence-band top and 0.04 eV below the conduction-band bottom.", "Counting from the valence-band top, the study from r²SCAN's energies, in HSE06's gap of 1.9 eV, has (+2/+1) at 0.85 eV; (+1/0) at 1.02 eV; (0/−1) at 1.70 eV. That puts (+2/+1) 1.00 eV, (+1/0) 0.84 eV and (0/−1) 0.16 eV below HSE06's conduction-band bottom.", "At a charge of +2, it has 1 P at 2.24 Å and 3 As at 2.36 Å, where Ga had 1 P at 2.36 Å and 3 As at 2.42 Å. At a charge of +1, with one unpaired electron and 63% of the atoms' spin on one As and two P, it has 1 P at 2.36 Å and 3 As at 2.41 to 2.46 Å, where Ga had 1 P at 2.36 Å and 3 As at 2.42 Å. At a charge of 0, it has 1 P at 2.23 Å and 2 As at 2.34 Å, where Ga had 1 P at 2.36 Å and 3 As at 2.42 Å (of which 1 As is now 3.37 Å away), and lies 1.3 Å off the site. At a charge of −1, with one unpaired electron and 55% of the atoms' spin on one P and one As, it has 1 P at 2.17 Å and 2 As at 2.30 to 2.57 Å, where Ga had 1 P at 2.36 Å and 3 As at 2.42 Å (of which 1 As is now 3.44 Å away), and lies 1.4 Å off the site.", "The charge +1 is stable by only 0.03 eV, which is within this method's error, so it may not be stable at all. The level (0/−1) lies so near the conduction-band bottom that the charge −1 may not be stable.", "The remaining notes are on the crystal's structure and ground state.", "Another structure of this formula, one from Alexandria in space group I-42d, lies 6 meV per atom below the crystal."]}, "run_times": {"this_property": ["Our DFT code, r²SCAN DFPT permittivity and Born charges with their ground state (4 atoms, 256 k-points, 864-point k-mesh for the density and further k-points of its own for the field's response): 62 s on 4 vCPUs (AMD EPYC).", "Our DFT code, RPA@r²SCAN dielectric matrix at one q-point with its ground state (4 atoms, 4 k-points, 771 empty bands, 150 eV screening cutoff): 8 s on 4 vCPUs (AMD EPYC).", "Our DFT code, DD-RSH-CAM single point (4 atoms, 196 k-points): 28 s on 16 vCPUs (Intel Xeon).", "Our DFT code, DD-RSH-CAM's screened stand-in single point with band energies (4 atoms, 196 k-points, bands at 1 k-point): 35 s on 16 vCPUs (Intel Xeon).", "Our DFT code, r²SCAN single point (4 atoms, 108 k-points): 2 s on 4 vCPUs (AMD EPYC 9R45).", "Our DFT code, HSE06 single point with band energies (4 atoms, 196 k-points, bands at 1 k-point): 16 s on 16 vCPUs (AMD EPYC).", "Our DFT code, r²SCAN single point with band energies (4 atoms, 256 k-points, bands at 4 k-points): 5 s on 4 vCPUs (Intel Xeon 6975P-C).", "Our DFT code, r²SCAN DFPT Γ-point phonons, permittivity and Born charges with their ground state (4 atoms, 256 k-points, 864-point k-mesh for the density and further k-points of its own for the field's response): 1.8 min on 4 vCPUs (AMD EPYC).", "pydefect, finite-size charge corrections, 33 runs: 1 to 3 s each on 4 vCPUs, summing to 72 s.", "Its runs, timed or not, include those on the perfect crystal, and the semilocal search for the defect's structures."]}}